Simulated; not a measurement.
{"material": "amorphous Si₇₁Al₁₆B₁₃ oxynitride with 33% N", "family": "silicate glasses and oxynitrides", "design": {"base": "Si", "second": "B", "second_percent": 13, "third": "Al", "third_percent": 16, "fourth": null, "fourth_percent": 0, "nitrogen": 33}, "nominal_atomic_percent": {"Al": 6.17, "B": 5.01, "N": 20.27, "O": 41.15, "Si": 27.39}, "method": "One cell of this glass, which learned potentials quenched from the melt and DFT then relaxed. One cell's values scatter about the glass's. Springs kept the hot anions from pairing. So fast a quench leaves more disorder than a real glass has, and the composition may really crystallise or unmix. VASP then calculated the cells in r²SCAN+rVV10 at one k-point, without spin. A cell counts as relaxed if no force is over 0.15 eV/Å. A learned potential proposes how the ions follow a strain or a field, and directions in which it slides are pinned. That can leave one cell's modulus a fifth too high. The moduli are Voigt's averages, an upper bound. Neighbours are counted within 1.32 times the cation's usual distance to its three nearest anions, and their means are over the cations. The mean bond length averages each kind of bond's median. The formation energy is from the elements' crystals and molecules, whose runs had their own cutoff and k-meshes, with no correction. The electrons' responses are plain r²SCAN's. The spectrum is of independent electrons on a finer mesh, with the empty bands raised by HSE06's shift. Tauc's line is fitted where α is 30,000 to 200,000 per cm, and no gap is given where it ends well below the cells' lowest transitions. The index is at 633 nm, from ε∞ in a finite field, with that spectrum's dispersion.", "check_against_measurements": {"summary": "Against measurements on dense films and bulk glasses of oxides and oxynitrides, this method's mean error, and its root-mean-square error in a change, were: density 1% low and 5% (45 cases); Young's modulus 18% low and 21% (29 cases); index 1% high and 3% (34 cases); dielectric constant κ 3% low and 37% (76 cases); Tauc gap 13% low and 23% (31 cases, and 1 with no value). Over amorphous materials of all sorts, they were 1% high and 2% for 50 bond lengths, and 1% high and 13% for 53 coordination numbers. No formation energy or thermal conductivity was compared.", "properties": {"density": {"bar": "met", "least_change_taken_as_resolved": "12%"}, "Young's modulus": {"bar": "missed, with an error in a change of 21% (23% among films), against a bar of 11% and 64% for predicting no change", "least_change_taken_as_resolved": "26%"}, "refractive index": {"bar": "missed, with an error in a change of 4.1% among films, against a bar of 3.5% and 19% for predicting no change", "least_change_taken_as_resolved": "7%"}, "dielectric constant κ": {"bar": "missed, with an error in a change of 37% (45% among films), against a bar of 15% and 90% for predicting no change", "least_change_taken_as_resolved": "57%"}, "Tauc gap": {"bar": "missed, with an error in a change of 23%, against a bar of 9% and 39% for predicting no change", "least_change_taken_as_resolved": "26%"}, "mean bond length": {"bar": "missed, with an error in a change of 2.7% among films, against a bar of 2% and 22% for predicting no change", "least_change_taken_as_resolved": "4%"}, "mean coordination number": {"bar": "missed, with an error in a change of 13% (15% among films), against a bar of 10% and 69% for predicting no change", "least_change_taken_as_resolved": "17%"}}}, "caution": "Some of these results are doubtful; see the notes after them.", "atoms_in_the_cell": {"Al": 6, "B": 5, "N": 21, "O": 41, "Si": 28}, "density_g_per_cm3": 2.682, "youngs_modulus_gpa": 137.685, "mean_coordination": 3.872, "mean_bond_length_angstrom": 1.671, "formation_energy_ev_per_atom": -2.232, "static_dielectric_constant": 5.897, "refractive_index": 1.696, "tauc_gap_ev": 5.589, "bulk_modulus_gpa": 88.682, "shear_modulus_gpa": 55.463, "electronic_dielectric_constant": 2.827, "hse06_gap_between_levels_at_gamma_ev": 4.893, "failures": [], "structure_from_the_learned_potential": {"cubic_cell_side_angstrom": 10.664, "positions_angstrom": {"Al": [[1.73, 5.552, 0.962], [3.969, 3.623, 1.102], [0.386, 6.017, 8.338], [9.57, 8.712, 3.217], [7.085, 0.65, 9.316], [9.319, 2.521, 9.7]], "B": [[5.179, 8.509, 2.107], [0.217, 7.148, 1.6], [4.208, 9.226, 4.322], [8.756, 0.611, 3.235], [8.889, 5.592, 4.624]], "N": [[7.824, 10.509, 4.061], [10.659, 5.915, 0.961], [7.151, 7.023, 8.104], [3.139, 2.336, 7.835], [4.434, 9.735, 5.667], [3.016, 6.17, 10.485], [1.769, 4.658, 8.508], [7.785, 5.801, 1.077], [1.028, 0.954, 1.156], [9.371, 5.541, 9.185], [0.511, 2.468, 9.448], [3.017, 8.381, 4.461], [8.512, 1.978, 2.816], [2.784, 9.054, 10.189], [8.689, 6.575, 5.674], [7.75, 2.305, 5.565], [2.911, 1.375, 10.375], [0.211, 8.213, 4.435], [5.126, 9.426, 3.234], [7.921, 4.642, 4.133], [5.956, 5.89, 5.829]], "O": [[6.791, 4.67, 9.648], [1.54, 7.06, 2.288], [4.038, 3.59, 9.933], [9.879, 10.548, 2.906], [4.026, 8.008, 1.611], [10.081, 3.022, 4.601], [9.202, 3.654, 0.366], [8.267, 7.634, 3.199], [5.084, 4.958, 1.167], [1.084, 1.172, 4.145], [6.829, 8.455, 5.789], [0.899, 10.281, 9.368], [4.541, 5.45, 8.282], [5.595, 2.859, 7.025], [0.557, 6.444, 6.647], [7.971, 2.066, 8.342], [5.456, 1.298, 9.323], [8.268, 1.297, 10.624], [5.362, 3.885, 4.035], [0.817, 7.549, 9.027], [6.671, 0.47, 1.696], [0.793, 2.468, 6.688], [7.757, 4.435, 7.322], [5.664, 1.296, 3.946], [5.355, 9.089, 7.911], [6.4, 8.229, 1.554], [7.237, 9.577, 9.465], [10.208, 5.625, 4.242], [3.891, 2.507, 2.404], [5.237, 7.67, 9.975], [10.218, 8.287, 1.634], [3.67, 2.204, 5.131], [1.672, 9.679, 2.672], [6.654, 3.098, 1.109], [9.732, 0.609, 5.774], [2.174, 9.151, 7.316], [3.667, 4.501, 6.111], [7.011, 0.097, 6.719], [3.661, 7.151, 6.699], [2.062, 3.748, 0.967], [6.089, 6.302, 3.181]], "Si": [[6.332, 8.318, 8.976], [6.279, 5.165, 4.304], [4.027, 2.96, 6.515], [0.857, 0.392, 2.727], [4.023, 2.004, 9.265], [10.395, 6.856, 5.368], [4.593, 2.484, 3.827], [7.225, 6.976, 2.208], [9.283, 5.289, 0.244], [4.479, 5.778, 6.689], [5.89, 9.561, 6.482], [1.644, 8.269, 3.506], [7.573, 1.819, 1.374], [3.771, 7.715, 0.02], [3.188, 8.596, 6.189], [1.621, 8.888, 8.851], [1.497, 2.314, 0.202], [7.206, 6.988, 6.36], [7.779, 5.479, 8.603], [2.0, 10.58, 10.578], [7.225, 2.938, 7.069], [6.277, 0.02, 3.218], [0.157, 1.807, 5.36], [3.284, 5.049, 9.22], [1.494, 2.988, 8.089], [6.56, 4.678, 0.597], [8.088, 0.64, 5.608], [8.508, 3.064, 4.215]]}}, "structure_relaxed_by_dft": {"cubic_cell_side_angstrom": 10.653, "positions_angstrom": {"Al": [[1.734, 5.567, 0.983], [3.96, 3.613, 1.108], [0.386, 6.006, 8.342], [9.571, 8.702, 3.196], [7.088, 0.653, 9.296], [9.319, 2.509, 9.684]], "B": [[5.173, 8.507, 2.108], [0.207, 7.138, 1.577], [4.2, 9.228, 4.317], [8.754, 0.609, 3.224], [8.881, 5.576, 4.613]], "N": [[7.827, 10.505, 4.059], [10.64, 5.899, 0.96], [7.141, 7.016, 8.088], [3.14, 2.335, 7.833], [4.418, 9.742, 5.664], [3.009, 6.171, 10.479], [1.769, 4.658, 8.505], [7.771, 5.789, 1.074], [1.039, 0.956, 1.168], [9.362, 5.528, 9.171], [0.517, 2.466, 9.441], [3.02, 8.361, 4.462], [8.512, 1.973, 2.796], [2.781, 9.046, 10.181], [8.672, 6.58, 5.648], [7.75, 2.301, 5.549], [2.91, 1.372, 10.37], [0.217, 8.193, 4.42], [5.119, 9.424, 3.23], [7.908, 4.637, 4.12], [5.944, 5.884, 5.819]], "O": [[6.783, 4.662, 9.632], [1.548, 7.031, 2.28], [4.022, 3.585, 9.933], [9.884, 10.529, 2.905], [4.021, 7.993, 1.619], [10.078, 3.013, 4.595], [9.185, 3.638, 0.362], [8.27, 7.627, 3.18], [5.069, 4.953, 1.171], [1.098, 1.155, 4.156], [6.8, 8.458, 5.784], [0.883, 10.271, 9.364], [4.543, 5.433, 8.278], [5.593, 2.854, 7.002], [0.547, 6.435, 6.65], [7.972, 2.066, 8.324], [5.458, 1.298, 9.312], [8.265, 1.289, 10.6], [5.341, 3.881, 4.02], [0.795, 7.545, 9.03], [6.663, 0.475, 1.692], [0.804, 2.484, 6.681], [7.752, 4.436, 7.297], [5.649, 1.291, 3.954], [5.341, 9.085, 7.911], [6.396, 8.231, 1.548], [7.241, 9.569, 9.453], [10.212, 5.6, 4.25], [3.875, 2.488, 2.401], [5.234, 7.659, 9.966], [10.222, 8.292, 1.61], [3.645, 2.202, 5.128], [1.683, 9.657, 2.665], [6.628, 3.084, 1.093], [9.732, 0.614, 5.799], [2.158, 9.142, 7.311], [3.649, 4.5, 6.107], [7.015, 0.1, 6.723], [3.658, 7.151, 6.713], [2.059, 3.757, 0.976], [6.078, 6.304, 3.175]], "Si": [[6.329, 8.31, 8.969], [6.262, 5.16, 4.294], [4.019, 2.957, 6.511], [0.868, 0.386, 2.732], [4.024, 1.999, 9.26], [10.383, 6.847, 5.364], [4.576, 2.474, 3.829], [7.216, 6.974, 2.198], [9.266, 5.273, 0.239], [4.473, 5.772, 6.686], [5.872, 9.571, 6.485], [1.657, 8.242, 3.497], [7.575, 1.821, 1.361], [3.769, 7.708, 0.026], [3.185, 8.595, 6.188], [1.607, 8.88, 8.85], [1.493, 2.32, 0.216], [7.193, 6.99, 6.343], [7.772, 5.471, 8.585], [1.996, 10.572, 10.57], [7.225, 2.935, 7.047], [6.275, 0.023, 3.218], [0.171, 1.808, 5.363], [3.279, 5.049, 9.217], [1.498, 2.989, 8.089], [6.542, 4.671, 0.593], [8.09, 0.636, 5.604], [8.506, 3.062, 4.192]]}}, "notes_on_the_results": {"known_limit": "Over the 6 cells of amorphous Si₇₁Al₁₆B₁₃ oxynitride with 33% N, 4 of the 30 B atoms have only two neighbours. The learned potential's fast quench often leaves such atoms, so boron's coordination here, and the properties that depend on it, needn't be a real glass's."}, "run_times": ["melt and quench on the learned potential PET-MAD-S 1.6 (with VASP's single points, to correct its pressure), 6 runs (96 to 101 atoms): 3,994 to 7,881 s each on 4 vCPUs (AMD EPYC, Intel Xeon).", "r²SCAN+rVV10 relaxation in VASP, 6 runs (96 to 101 atoms): 252 to 563 s each on 16 vCPUs (AMD EPYC).", "r²SCAN response to a field in VASP, 4 runs (96 to 101 atoms): 534 to 1,201 s each on 16 vCPUs (AMD EPYC, Intel Xeon).", "r²SCAN+rVV10 force constants in VASP, 4 runs (96 to 101 atoms): 509 to 1,004 s each on 16 vCPUs (AMD EPYC).", "r²SCAN+rVV10 elastic constants in VASP, 6 runs (96 to 101 atoms): 717 to 1,686 s each on 16 vCPUs (AMD EPYC, Intel Xeon).", "HSE06 levels in VASP, 4 runs (96 to 101 atoms): 95 to 133 s each on 16 vCPUs (AMD EPYC, Intel Xeon).", "r²SCAN optical spectrum in VASP, 4 runs (96 to 101 atoms): 408 to 661 s each on 16 vCPUs (AMD EPYC)."]}